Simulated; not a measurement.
{"formula": "C3H14N2O11S2U", "space_group": "P-1", "property": "Bader charges", "method": {"name": "r²SCAN+rVV10, with Bader's analysis of the density", "program": "our DFT code", "known_error": "In our tests on over 100 crystals, our DFT code's and VASP's mean charges of an element differed by 0.01 e in the median, and by about 0.3 e at most, in perchlorates, where our DFT code's match a calculation with all the electrons."}, "notes": ["Sites are numbered by element in the order of the structure's list, and are given only where an element's atoms differ by 0.05 e or more.", "A Bader charge is not an oxidation state: in a salt it's usually smaller, and in an alloy it also counts how the atoms share the space.", "Our own script averages the atoms' charges, and gives any maximum of the density on a bond between two like atoms of a non-metal or metalloid to those atoms.", "The values leave out spin–orbit coupling.", "The remaining notes are on the crystal's structure and ground state.", "Where empty 5f levels set the gap, that in r²SCAN+rVV10 can be far narrower than a hybrid functional's, and we haven't tested it against measurement.", "With spin–orbit coupling a gap in r²SCAN+rVV10 is usually too narrow, so it needn't be nearer the real one than the gap without."], "structure": {"cell": {"a": 7.299, "b": 7.277, "c": 11.662, "alpha": 92.9, "beta": 106.6, "gamma": 93.25}, "sites": [["N", "2i", 0.0993, 0.2165, 0.4087], ["N", "2i", 0.1106, 0.6986, 0.9171], ["H", "2i", 0.0225, 0.4361, 0.6535], ["H", "2i", 0.0241, 0.8029, 0.5651], ["H", "2i", 0.0141, 0.0582, 0.2451], ["H", "2i", -0.0187, 0.6722, 0.9354], ["H", "2i", 0.1241, 0.5676, 0.2493], ["H", "2i", 0.1172, 0.3754, 0.8006], ["H", "2i", 0.158, 0.8351, 0.9465], ["H", "2i", 0.1716, 0.3404, 0.4469], ["H", "2i", 0.1809, 0.1103, 0.4447], ["H", "2i", 0.208, 0.6138, 0.9647], ["H", "2i", 0.1995, 0.2338, 0.259], ["H", "2i", 0.223, 0.7042, 0.7719], ["H", "2i", 0.4334, 0.507, 0.6664], ["H", "2i", 0.4428, 0.4663, 0.1928], ["U", "2i", 0.4898, 0.122, 0.7534], ["C", "2i", 0.0207, 0.4667, 0.7456], ["C", "2i", 0.0626, 0.2011, 0.2761], ["C", "2i", 0.0836, 0.6671, 0.7849], ["O", "2i", 0.1868, 0.0734, 0.9576], ["O", "2i", 0.1947, 0.8655, 0.4743], ["O", "2i", 0.2364, 0.0922, 0.6943], ["O", "2i", 0.2575, 0.8425, 0.1863], ["O", "2i", 0.2763, 0.3716, 0.0654], ["O", "2i", 0.3161, 0.5689, 0.5247], ["O", "2i", 0.4595, 0.2629, 0.9359], ["O", "2i", 0.4863, 0.125, 0.1203], ["O", "2i", 0.4888, 0.7851, 0.4329], ["O", "2i", 0.4662, 0.452, 0.7443], ["O", "2i", 0.4896, 0.8423, 0.6361], ["S", "2i", 0.3466, 0.2048, 0.0181], ["S", "2i", 0.3669, 0.7647, 0.5152]], "relaxed_in": "r²SCAN+rVV10", "starting_structure": "a measured one from the Crystallography Open Database"}, "values": {"mean_charges_e": {"N": -1.14, "H": 0.34, "U": 3.13, "C": 0.19, "O": -1.3, "S": 4.08}, "charges_of_unlike_sites_e": {"H1": 0.04, "H2": 0.5, "H3": 0.13, "H4": 0.5, "H5": 0.04, "H6": 0.06, "H7": 0.53, "H8": 0.5, "H9": 0.52, "H10": 0.49, "H11": 0.08, "H12": 0.08, "H13": 0.65, "H14": 0.65, "C1": -0.03, "C2": 0.28, "C3": 0.31, "O1": -1.41, "O2": -1.41, "O3": -0.91, "O4": -0.91, "O5": -1.42, "O6": -1.42, "O7": -1.4, "O8": -1.4, "O9": -1.4, "O10": -1.26, "O11": -1.4}, "mean_basin_volumes_Å3": {"N": 12.7, "H": 3.8, "U": 14.4, "C": 8.0, "O": 15.6, "S": 3.5}}, "ground_state": {"method": "r²SCAN+rVV10", "program": "our DFT code", "energy_above_hull_meV_per_atom": 71, "magnetic_order": "none"}, "run_times": {"this_property": ["Our DFT code, r²SCAN+rVV10 single point with Bader charges (66 atoms, 75 k-points): 82 s on 16 vCPUs (AMD EPYC)."]}}